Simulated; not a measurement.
{"formula": "Tl3NbSe2S2", "space_group": "Fmm2", "property": "refractive index and optical absorption", "method": {"name": "r²SCAN with spin–orbit coupling, by independent particles, with the shift that would give HSE06's gap without the coupling, and without excitons, local fields or phonons", "program": "dft", "known_error": "In our tests it missed 15 measured gaps of compounds of Tl, Pb or Bi by 0.4 eV on average, mostly too low, and eight refractive indices were 4% too high."}, "notes": ["Each transition is smeared by 0.1 eV, which limits how well an onset is placed.", "The remaining notes are on the crystal's structure and ground state.", "The gap in r²SCAN+rVV10 is typically 20 to 30% too narrow, by our tests.", "With spin–orbit coupling a gap in r²SCAN+rVV10 is usually too narrow, so it needn't be nearer the real one than the gap without."], "values": {"refractive_index_at_long_wavelengths": 2.81, "electronic_permittivity": 7.89, "refractive_index_at_589_nm": 3.2, "refractive_index_at_589_nm_by_polarisation": {"along a": 3.17, "along b": 3.21, "along c": 3.21}, "birefringence_at_long_wavelengths": 0.017, "birefringence_at_589_nm": 0.046, "abbe_number": null, "onset_of_direct_absorption_at_1_per_μm_eV": 2.45, "onset_above_band_gap_eV": 0.34, "onset_of_direct_absorption_at_10_per_μm_eV": 2.77, "direct_absorption_at_589_nm_per_μm": 0, "efficiency_of_an_ideal_solar_cell_0.5_μm_thick_by_direct_absorption_percent": 13.1}, "structure": {"cell": {"a": 10.596, "b": 11.299, "c": 7.79}, "sites": [["Tl", "4a", 0, 0, 0], ["Tl", "8b", 0.25, 0.25, 0.054], ["Nb", "4a", 0, 0, 0.5083], ["Se", "8c", 0, 0.1781, 0.3354], ["S", "8d", 0.1723, 0, 0.681]], "relaxed_in": "r²SCAN+rVV10", "starting_structure": "a calculated one, made by putting other elements into a structure from the Materials Project or the Crystallography Open Database and relaxing it with the learned potential PET-OMat"}, "ground_state": {"method": "r²SCAN+rVV10", "program": "dft", "energy_above_hull_meV_per_atom": 13, "magnetic_order": "none"}, "notes_on_the_results": {"notes": ["Every transition is moved up by 0.40 eV, which without the coupling would make the least direct gap 2.32 eV, as in HSE06. The coupling narrows r²SCAN's least direct gap by 0.14 eV, to 1.77 eV, which the shift makes 2.18 eV. It narrows r²SCAN's band gap by 0.21 eV, and the same change turns the 2.32 eV in HSE06 into 2.11 eV.", "Some polarisation reaches 1 per μm at 2.28 eV, and at 2.54 eV all of them do, a spread of 0.26 eV. By axis, it is first reached at 2.52 eV along a, 2.28 eV along b and 2.54 eV along c.", "Up to 9 eV, the mean ε₂, smoothed by 0.1 eV, has a peak of 12 at 3.7 eV.", "The mean index rises by 0.4978 from 656 to 486 nm, for an Abbe number of 4.4, which doesn't count, since the crystal absorbs at or near those wavelengths.", "Sunlight (AM1.5G) offers 12.3 mA/cm² above the band gap of 2.11 eV, of which a film 500 nm thick on a mirror, with no reflection at its front, absorbs 7.9 by direct transitions. With only the radiative loss of a perfect absorber with that gap, a film's efficiency would be 13.1%.", "Without the coupling, by the same functional and shift, absorption would reach 1 per μm at 2.54 eV, which is 0.22 eV above its band gap of 2.32 eV; the spread between polarisations would be 0.42 eV; the index at 589 nm would be 3.09; a film's efficiency would be 12.0%.", "HSE06's own gap with the coupling is 2.01 eV, where this spectrum takes 2.11."]}, "run_times": {"this_property": ["r²SCAN single point, 2 runs (8 atoms): 7 s (36 k-points) and 17 s (192 k-points) on 4 vCPUs.", "r²SCAN single point with band energies, 2 runs (8 atoms, 36 k-points): 16 s (bands at 15 k-points) and 23 s (bands at 57 k-points) on 4 vCPUs (Intel Xeon).", "HSE06 single point with band energies (8 atoms, 45 k-points, bands at 5 k-points): 15 s on 16 vCPUs (AMD EPYC).", "r²SCAN+SOC single point with band energies (8 atoms, 36 k-points, with a search for the band edges over many further k-points): 10 s on 16 vCPUs (AMD EPYC).", "r²SCAN+SOC single point with independent-particle optics (8 atoms, 4×4×4 k-mesh, 16×16×16 k-mesh for the optics, 190 bands): 7.4 min on 16 vCPUs (AMD EPYC).", "r²SCAN single point with independent-particle optics (8 atoms, 4×4×4 k-mesh, 16×16×16 k-mesh for the optics, 95 bands): 91 s on 16 vCPUs (AMD EPYC).", "r²SCAN single point with independent-particle optics (8 atoms, 72 k-points, 36-point k-mesh for the optics, 95 bands, k·p interpolation between the k-points): 42 s on 4 vCPUs (AMD EPYC).", "Together these used 2.6 vCPU-hours."]}}